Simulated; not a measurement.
{"formula": "Sr2ZnBiN", "space_group": "P4/mmm", "property": "orbital make-up of the electronic states", "method": {"name": "r²SCAN, with Löwdin's projections of the states", "program": "our DFT code", "known_error": "In our tests on 61 crystals, our DFT code and VASP agreed within 0.05 eV on a centre and 1 point on a share nine times in ten, but another choice of orbitals often changes a share by 10 to 60% of itself, and typically moves a centre by 0.1 eV, or by 0.3 for an early metal's d and 0.7 for a metal's p."}, "notes": ["Our DFT code projects the states on free atoms' orbitals, made orthogonal by Löwdin's method, and our own script averages over energy, so counts and shares are approximate.", "A shell's centre is the mean energy of the middle 80% of its filled states, over all its element's atoms, and its marks are the means around their 10% and 90% points. Its count includes its share of the bonds, so a formally empty shell has one too.", "What a shell has below the lowest energy that is counted, as in the 2s bands of N, O and F, is left out, so its count can be short.", "In our tests against measurement (in arXiv:1505.05245 and arXiv:2007.11150), r²SCAN put the d states of Zn and Cd 1.6 to 3.2 eV too high.", "Energies are from the Fermi level, and states are counted down to −12 eV, or −17 for Zn 3d and Bi 6s. A shell may have gaps between its marks, so its centre is a mean and needn't be a level. Weight in a distant band can pull a mark far out, and the centre too.", "Densities of states are of both spins, and are converged to about 5%, except beside narrow peaks and in dips. Those at the Fermi level are averaged over about 0.1 eV, so beside a steep edge they take in its tail.", "The rest of the states lies in shells that aren't named, such as most elements' outer s, or in no orbital, as between the atoms. Most metals' empty p shells aren't projected on, so their neighbours' counts and shares take in part of that weight.", "The empty d shell of Sr is projected on for the shares, and not for the counts.", "The d shell of Sr is wide enough to take in part of the neighbours' states, so its weight at the Fermi level can be too high.", "These states are calculated without spin–orbit coupling, which would split Bi 6p."], "structure": {"cell": {"a": 5.501, "c": 3.998}, "sites": [["Sr", "2e", 0, 0.5, 0.5], ["Zn", "1a", 0, 0, 0], ["Bi", "1c", 0.5, 0.5, 0], ["N", "1b", 0, 0, 0.5]], "relaxed_in": "r²SCAN", "starting_structure": "a calculated one from the Alexandria database"}, "values": {"filled_shells": {"Zn 3d": {"electrons_per_atom": 9.9, "centre_eV": -7.92, "lower_mark_eV": -8.1, "upper_mark_eV": -7.6}, "Bi 6s": {"electrons_per_atom": 1.8, "centre_eV": -10.69, "lower_mark_eV": -11.0, "upper_mark_eV": -9.9}, "Bi 6p": {"electrons_per_atom": 4.7, "centre_eV": -2.06, "lower_mark_eV": -3.4, "upper_mark_eV": -1.0}, "N 2p": {"electrons_per_atom": 4.8, "centre_eV": -3.0, "lower_mark_eV": -5.9, "upper_mark_eV": -1.6}}, "states_at_the_fermi_level_per_eV_per_atom": 0.16, "mean_states_per_eV_per_atom_in_ranges_from_the_fermi_level": {"−1.5 to 0 eV": 0.23, "−0.3 to 0 eV": 0.17, "0 to 0.3 eV": 0.15, "0 to 1.5 eV": 0.28}, "shares_at_the_fermi_level_percent": {"Bi 6p": 40, "Sr 4d": 29, "N 2p": 4, "Bi 6s": 1, "Zn 3d": 1, "the rest": 26}, "states_at_the_fermi_level_per_eV_per_atom_of_its_element": {"Sr 4d": 0.11, "Zn 3d": 0.006, "Bi 6s": 0.007, "Bi 6p": 0.31, "N 2p": 0.033}}, "ground_state": {"method": "r²SCAN", "program": "our DFT code", "energy_above_hull_meV_per_atom": 120, "magnetic_order": "none"}, "notes_on_the_results": {"notes": ["Within 1.5 eV of the Fermi level the density of states, per eV and atom and averaged over about 0.1 eV, is highest (1.03) at the lower end of that range. Within 1.5 eV of the Fermi level it is lowest (0.10) at −0.85 eV.", "The remaining notes are on the crystal's structure and ground state.", "The crystal lies 120 meV per atom above another structure of this formula, one built by analogy with a form of Sr₂ZnAsN, in space group P2_1/m.", "Spin–orbit coupling takes the ground state's density of states at the Fermi level from 0.16 to 0.11 per eV per atom."]}, "run_times": {"this_property": ["Our DFT code, r²SCAN single point with density of states, 2 runs (5 atoms, 441 k-points, 2,448-point k-mesh for the density of states): 48 to 49 s each on 4 vCPUs (Intel Xeon).", "Of these, the runs added for the analysis of the shells (methods run: r²SCAN) used 3.2 vCPU-minutes.", "Of these, the runs added for the analysis of the Fermi level (methods run: r²SCAN) used 3.3 vCPU-minutes.", "A calculation may also rest on runs that weren't added for it."]}}